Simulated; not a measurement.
{"formula": "CuInZrTe3", "space_group": "P2_1/m", "property": "orbital make-up of the electronic states", "method": {"name": "r²SCAN+rVV10, with Löwdin's projections of the states", "program": "our DFT code", "known_error": "In our tests on 61 crystals, our DFT code and VASP agreed within 0.05 eV on a centre and 1 point on a share nine times in ten, but another choice of orbitals often changes a share by 10 to 60% of itself, and typically moves a centre by 0.1 eV, or by 0.3 for an early metal's d and 0.7 for a metal's p."}, "notes": ["Our DFT code projects the states on free atoms' orbitals, made orthogonal by Löwdin's method, and our own script averages over energy, so counts and shares are approximate.", "A shell's centre is the mean energy of the middle 80% of its filled states, over all its element's atoms, and its marks are the means around their 10% and 90% points. Its count includes its share of the bonds, so a formally empty shell has one too.", "The shares of the highest filled and the lowest empty state are means over any states that are degenerate with them. Those within 0.3 eV can differ, since a flatter band nearby can outweigh that state.", "The rest of the states lies in shells that aren't named, such as most elements' outer s, or in no orbital, as between the atoms. Most metals' empty p shells aren't projected on, so their neighbours' counts and shares take in part of that weight.", "These states are calculated without spin–orbit coupling, which would split In 5p and Te 5p, and could mix or swap the make-up of the band edges.", "The remaining notes are on the crystal's structure and ground state.", "r²SCAN+rVV10 puts Cu's and Ag's filled d levels too high, so such a compound's gap is typically 0.6 to 1.1 eV too narrow, and can close."], "values": {"filled_shells": {"Cu 3d": {"electrons_per_atom": 9.8, "centre_eV": -3.04, "lower_mark_eV": -4.1, "upper_mark_eV": -1.8}, "In 5s": {"electrons_per_atom": 1.8, "centre_eV": -3.97, "lower_mark_eV": -6.3, "upper_mark_eV": -1.1}, "In 5p": {"electrons_per_atom": 1.1, "centre_eV": null, "lower_mark_eV": null, "upper_mark_eV": -1.8}, "Zr 4d": {"electrons_per_atom": 2.9, "centre_eV": -3.04, "lower_mark_eV": null, "upper_mark_eV": -1.1}, "Te 5s": {"electrons_per_atom": 1.8, "centre_eV": -11.65, "lower_mark_eV": -12.3, "upper_mark_eV": -8.7}, "Te 5p": {"electrons_per_atom": 4.5, "centre_eV": -3.21, "lower_mark_eV": -5.4, "upper_mark_eV": -1.3}}, "shares_within_0.3_eV_of_the_valence_band_top_percent": {"Te 5p": 47, "Zr 4d": 23, "In 5s": 15, "Cu 3d": 6, "In 5p": 3, "Te 5s": 1, "the rest": 4}, "shares_within_0.3_eV_of_the_conduction_band_bottom_percent": {"Zr 4d": 68, "Te 5p": 15, "In 5p": 4, "Cu 3d": 2, "In 5s": 2, "Te 5s": 2, "the rest": 6}, "shares_of_the_highest_filled_state_percent": {"Te 5p": 45, "Zr 4d": 27, "In 5s": 14, "Cu 3d": 5, "In 5p": 3, "Te 5s": 2, "the rest": 5}, "shares_of_the_lowest_empty_state_percent": {"Zr 4d": 69, "Te 5p": 11, "In 5p": 6, "Te 5s": 3, "Cu 3d": 2, "In 5s": 2, "the rest": 6}}, "structure": {"cell": {"a": 8.471, "b": 4.063, "c": 10.505, "beta": 110.49}, "sites": [["Cu", "2e", 0.0816, 0.25, 0.1032], ["In", "2e", 0.282, 0.25, 0.7973], ["Zr", "2e", 0.7093, 0.25, 0.6736], ["Te", "2e", 0.058, 0.25, 0.3442], ["Te", "2e", 0.5582, 0.25, 0.3698], ["Te", "2e", 0.7541, 0.25, 0.9518]], "relaxed_in": "r²SCAN+rVV10", "starting_structure": "a calculated one from the Alexandria database"}, "ground_state": {"method": "r²SCAN+rVV10", "program": "our DFT code", "energy_above_hull_meV_per_atom": 67, "magnetic_order": "none"}, "notes_on_the_results": {"notes": ["Part of In 5p lies far down, among the s bands, which pull its lower mark down to −11.9 eV, and can pull its centre too, which comes out at −5.10 eV, so neither is given as a value.", "Part of Zr 4d lies far down, among the s bands, which pull its lower mark down to −7.8 eV, so that isn't given as a value.", "Energies are from the valence-band top, and states are counted down to −12 eV, or −17 for In 5s, In 5p, Zr 4d, Te 5s and Te 5p. A shell may have gaps between its marks, so its centre is a mean and needn't be a level. Weight in a distant band can pull a mark far out, and the centre too.", "The remaining notes are on the crystal's structure and ground state.", "Spin–orbit coupling takes the ground state's density of states at the Fermi level from 0.00 to 0.03 per eV per atom."]}, "run_times": {"this_property": ["Our DFT code, r²SCAN+rVV10 single point with density of states (12 atoms, 84 k-points, 588-point k-mesh for the density of states): 43 s on 16 vCPUs (AMD EPYC)."]}}